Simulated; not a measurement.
{"formula": "Na", "space_group": "Im-3m", "property": "the elastic constants, and the bulk, shear and Young's moduli", "method": {"name": "small strains, starting from the crystal as relaxed in MS2", "program": "VASP 6.6.1", "run_in": "MS2", "as_run": ["VASP left the PAW compensation charge out of the functional (LNOAUGXC), except in each run's rough start in PBEsol.", "VASP strained the relaxed crystal, in MS2."], "in_general": "The cell is strained slightly along each independent direction, its atoms are relaxed, and the elastic constants are read from the stresses, in the ground state's own method and magnetic order. The moduli are Hill's means for a dense polycrystal at 0 K. They say how a perfect crystal gives at first, and nothing of when it yields or breaks. Our DFT code, VASP or ABINIT gives the forces and stresses, and our own scripts fit the constants to them. Outside our DFT code they also relax the atoms, and they correct VASP's stress for its cutoff."}, "notes": ["VASP strained the relaxed crystal, in MS2."], "caution": "Some of these results are doubtful; see the notes after them.", "structure": {"cell": {"a": 4.195}, "sites": [["Na", "2a", 0, 0, 0]], "relaxed_in": "MS2", "starting_structure": "a measured one from the Crystallography Open Database"}, "values": {"bulk_modulus_in_GPa": 7.9, "shear_modulus_in_GPa": 2.9, "Young's_modulus_in_GPa": 7.7}, "notes_on_the_results": {"notes": ["Elastic constants in GPa (atoms relaxed under strains of about 2%): C₁₁ = 8.9, C₁₂ = 7.4, C₄₄ = 6.4.", "A polycrystal, by Hill's mean: bulk modulus 7.9 GPa, shear modulus 2.9 GPa, Young's modulus 7.7 GPa, Poisson's ratio 0.34. The crystal is so anisotropic that the mean is only a rough guide, since Reuss's and Voigt's bounds put the shear modulus between 1.6 and 4.1 GPa.", "VASP left the PAW compensation charge out of the functional (LNOAUGXC), except in each run's rough start in PBEsol. The crystal was first relaxed again with that setting, which made its volume 0.4% smaller. This calculation doesn't test the error that LNOAUGXC itself brings.", "Each strained cell's stress is from a further run on its relaxed atoms, which was restarted until that stress changed by under 0.004 GPa."]}, "run_times": {"this_calculation": ["VASP, MS2 single point for the elastic constants, 3 runs (1 atom): from 15 s (5×5×5 k-mesh, light settings) to 15 min (23×23×23 k-mesh, restarted until its stress was steady) on 4 vCPUs (AMD EPYC), summing to 27 min.", "The learned potential PET-OMat, finite-difference Hessian to precondition DFT's relaxation for the elastic constants, 4 runs (1 atom): 1 to 13 s each on 4 vCPUs (AMD EPYC), summing to 24 s.", "VASP, MS2 relaxation for the elastic constants, 2 runs (1 atom, 3 steps): 2.1 min (11×11×11 k-mesh) and 2.9 min (15×15×15 k-mesh) on 4 vCPUs (AMD EPYC).", "VASP, MS2 relaxation in a fixed cell for the elastic constants, 2 runs (1 atom, 23×23×23 k-mesh, 1 step): 6.4 min each on 4 vCPUs (AMD EPYC).", "Together these used 3.0 vCPU-hours."]}}